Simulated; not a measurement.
{"what": "Decomposition of CH3CH2CH3 in the gas", "formula": "C3H8", "about": "The first step by which one uncharged molecule falls into two, in the gas, which competes with atomic layer deposition. Routes of several steps, chains of radicals, reactions between molecules and those on surfaces weren't searched, and any of them can be far faster. The molecule is a precursor, a co-reactant or a possible by-product of a cycle that deposits a conductor, and may never have been made. Formulas show which atoms are joined, and no multiple bonds.", "method": {"program": "The DFT code, in Gaussian basis sets, with all electrons and scalar relativity (X2C), but for the values that are marked as in plane waves.", "search": "The learned potential OrbMol-v2 searched each species' shapes, conformers and spins. It also ranked the breaking of every bond outside a ring, and the usual eliminations, in which an atom or group moves through a ring of up to six to another that then leaves. It sought the saddles of up to six with low products. DFT followed the loss of each ligand from a metal, and what the potential found likeliest of the rest. Retro-ene steps, those that break two bonds of a ring, and most within one alkyl group weren't searched.", "structures": "The lowest few forms of each low spin, and the saddles, were relaxed in PBE0-D3(BJ), which also gave the harmonic vibrations. That used x2c-TZVPPall on C and H, and the energies' basis on other atoms.", "energies": "Single points on those structures, each with a search for lower electronic states, in x2c-TZVPPall (quadruple zeta from K on) with added diffuse functions, and with no counterpoise correction. Open shells are unrestricted, and so is a singlet where that lowers it. Each species has the spin that is lowest in ωB97M-V, which is the main method, and a saddle has the molecule's. ωB97M(2) is a double hybrid, which can fail badly for a partly filled d shell.", "CCSD(T)": "On restricted Hartree–Fock orbitals, in x2c-TZVPPall, plus MP2's change on going to x2c-QZVPPall with added diffuse functions. Hf to Hg instead have cc-pwCVTZ-PP and cc-pwCVQZ-PP, with core potentials. The valence is correlated, with any shells just under it. It isn't extrapolated to a complete basis.", "plane_waves": "Four functionals that are used on metals' surfaces are shown for comparison, and enter no rate. They are PAW single points on the same structures and spins, with 10 Å or more between periodic images, and cutoffs centred on 510 or 570 eV. RPBE has no dispersion, and optB88-vdW is close kin to rev-vdW-DF2, so their agreement shows little.", "thermal_terms": "An ideal gas of rigid rotors with unscaled harmonic vibrations, in one conformer. The entropy of modes under about 100 cm⁻¹ is damped by Grimme's formula. All the methods share these terms, and the spin–orbit shift.", "charges_and_bond_orders": "Intrinsic charges come from the DFT code's own form of intrinsic atomic orbitals, and bond orders are Wiberg–Mayer indices in similar orbitals.", "rates": "A channel with a saddle has transition-state theory's rate, with no tunnelling. One without is a rough ceiling, as no path was calculated: the equilibrium constant, times the rate at which its products would rejoin at every collision of hard spheres 5 Å across. That ceiling and kT/h cap every channel. A barrier to rejoining, a change of spin or the need to line up can make the real rate lower by powers of ten. Each is then slowed to 100 Pa of N2 by Lindemann and Hinshelwood's formula, with strong collisions and harmonic states. They're forward rates alone, and an error of 10 kJ/mol changes one 8-fold at 300 °C. The shared entropies' error can be tenfold too, and isn't in the spread."}, "check_against_measurements": "On 36 measured main-group bond enthalpies (nearly all to H, halogens or alkyls, and none of them to Ga or In), ωB97M-V is off by a mean of 10 kJ/mol (3.1%), and passes the marks that were set beforehand. Against 5 measured rates of silanes' and aluminium alkyls' eliminations at high pressure, the rates were off by a mean factor of 18.1 in ωB97M-V, 19.8 in PBE0-D3(BJ) and 86.0 in r²SCAN-D4. As free-energy barriers, in ωB97M-V, 8 differences between them of over 0.2 eV (0.68 on average) were 29% off, and 100% had the right sign. So ωB97M-V missed our pass mark (tenfold, with differences under 50% off and 85% right in sign). No transition metal's rate was checked, nor the slowing at low pressure.", "searched": {"starts_of_the_molecule": 16, "channels_ranked_by_the_learned_potential": 4, "saddles_sought": 1, "saddles_that_it_found": 1}, "channels": [{"reaction": "CH3CH2CH3 → C2H5 + CH3", "how": "a covalent bond breaks", "products_less_the_molecule": {"enthalpy_at_298_K_kJ_per_mol": {"ωB97M-V": 373.0, "PBE0-D3(BJ)": 362.5, "r²SCAN-D4": 335.0, "ωB97M(2)": 378.3, "CCSD(T)": 369.1}, "agreement": "They agree on its sign, and span 43 kJ/mol, or 12% of ωB97M-V's.", "the_same_in_plane_waves": {"rev-vdW-DF2": 365.4, "r²SCAN+rVV10": 336.6, "optB88-vdW": 356.8, "RPBE": 332.7}, "PBE0-D3(BJ)_entropy_at_298_K_and_1_bar_J_per_mol_K": 182}, "ceiling_on_the_forward_rate_at_300_°C": {"log10_per_s_in_100_Pa_of_N2": {"ωB97M-V": -14.4, "PBE0-D3(BJ)": -13.5, "r²SCAN-D4": -11.2, "ωB97M(2)": -14.9, "CCSD(T)": -14.1}, "in_ωB97M-V": {"at_high_pressure": {"log10_per_s": -14.3, "Arrhenius_energy_kJ_per_mol": 374, "log10_of_the_prefactor_per_s": 19.7}, "log10_of_the_share_of_10_Pa_of_this_reactant_that_this_step_alone_would_split_at_equilibrium": -10.2}}}, {"reaction": "CH3CH2CH3 → CH3CHCH3 + H", "how": "a covalent bond breaks", "products_less_the_molecule": {"enthalpy_at_298_K_kJ_per_mol": {"ωB97M-V": 408.3, "PBE0-D3(BJ)": 391.8, "r²SCAN-D4": 384.6, "ωB97M(2)": 413.2, "CCSD(T)": 411.4}, "agreement": "They agree on its sign, and span 29 kJ/mol, or 7% of ωB97M-V's.", "the_same_in_plane_waves": {"rev-vdW-DF2": 402.4, "r²SCAN+rVV10": 384.7, "optB88-vdW": 399.0, "RPBE": 378.6}, "PBE0-D3(BJ)_entropy_at_298_K_and_1_bar_J_per_mol_K": 133}, "ceiling_on_the_forward_rate_at_300_°C": {"log10_per_s_in_100_Pa_of_N2": {"ωB97M-V": -19.6, "PBE0-D3(BJ)": -18.1, "r²SCAN-D4": -17.5, "ωB97M(2)": -20.1, "CCSD(T)": -19.9}, "in_ωB97M-V": {"at_high_pressure": {"log10_per_s": -19.6, "Arrhenius_energy_kJ_per_mol": 410, "log10_of_the_prefactor_per_s": 17.8}, "log10_of_the_share_of_10_Pa_of_this_reactant_that_this_step_alone_would_split_at_equilibrium": -13.1}}}], "these_channels_together": {"conditions": "10 Pa of the vapour in 100 Pa of N2. In ωB97M-V at 300 °C the fastest is CH3CH2CH3 → C2H5 + CH3, which has only a ceiling. It's for single molecules, with no oligomer counted.", "fastest_of_them_at_300_°C": "the same in every method", "log10_of_the_ceiling_on_the_forward_rate_per_s": {"100 °C": {"ωB97M-V": -32.6, "PBE0-D3(BJ)": -31.1, "r²SCAN-D4": -27.3, "ωB97M(2)": -33.3, "CCSD(T)": -32.0}, "200 °C": {"ωB97M-V": -21.6, "PBE0-D3(BJ)": -20.4, "r²SCAN-D4": -17.5, "ωB97M(2)": -22.1, "CCSD(T)": -21.1}, "300 °C": {"ωB97M-V": -14.4, "PBE0-D3(BJ)": -13.5, "r²SCAN-D4": -11.2, "ωB97M(2)": -14.9, "CCSD(T)": -14.1}, "400 °C": {"ωB97M-V": -9.5, "PBE0-D3(BJ)": -8.7, "r²SCAN-D4": -6.9, "ωB97M(2)": -9.8, "CCSD(T)": -9.2}}, "spread_across_methods_in_powers_of_ten": {"100 °C": 6.0, "200 °C": 4.7, "300 °C": 3.7, "400 °C": 2.9}, "°C_at_which_the_ceiling_on_the_forward_rate_reaches_0.01_per_s": {"ωB97M-V": 665, "PBE0-D3(BJ)": 645, "r²SCAN-D4": 585, "ωB97M(2)": 675, "CCSD(T)": 655}, "°C_at_which_CH3CH2CH3 → C2H5 + CH3_alone_would_split_1%_of_10_Pa_of_its_reactant_at_equilibrium": {"ωB97M-V": "over 800", "PBE0-D3(BJ)": 795, "r²SCAN-D4": 715, "ωB97M(2)": "over 800", "CCSD(T)": "over 800"}}, "species": [{"species": "CH3CH2CH3", "spin_in_ωB97M-V": "singlet", "in_PBE0-D3(BJ)": {"bond_lengths_Å": {"C–H": [1.09], "C–C": [1.52]}, "dipole_moment_D": 0.09, "highest_filled_level_eV": -9.11, "orbital_gap_eV": 9.02, "zero_point_energy_kJ_per_mol": 271.6, "entropy_at_298_K_J_per_mol_K": 268, "atoms_Å": "C 0.000 0.000 0.000; H -0.107 1.002 -0.419; H 1.049 -0.136 0.275; H -0.587 -0.040 0.921; C -0.450 -1.071 -0.979; H -1.492 -0.893 -1.262; H 0.131 -0.988 -1.903; C -0.309 -2.474 -0.415; H 0.730 -2.689 -0.154; H -0.636 -3.232 -1.130; H -0.906 -2.593 0.493"}}, {"species": "C2H5", "spin_in_ωB97M-V": "doublet", "in_PBE0-D3(BJ)": {"bond_lengths_Å": {"C–H": [1.08, 1.09, 1.1], "C–C": [1.48]}, "atoms_Å": "C 0.000 0.000 0.000; H -0.534 0.409 0.847; H -0.582 -0.301 -0.861; C 1.445 -0.302 0.085; H 1.968 0.394 0.744; H 1.925 -0.270 -0.895; H 1.629 -1.309 0.488"}}, {"species": "CH3", "spin_in_ωB97M-V": "doublet", "in_PBE0-D3(BJ)": {"bond_lengths_Å": {"C–H": [1.08]}, "atoms_Å": "C 0.000 0.000 0.000; H 0.208 0.568 0.894; H -0.318 -1.029 0.076; H 0.110 0.460 -0.970"}}, {"species": "CH3CHCH3", "spin_in_ωB97M-V": "doublet", "in_PBE0-D3(BJ)": {"bond_lengths_Å": {"C–H": [1.08, 1.09, 1.1], "C–C": [1.48]}, "atoms_Å": "C 0.000 0.000 0.000; H 0.983 -0.207 -0.439; H -0.276 -0.847 0.629; H 0.144 0.864 0.668; C -1.012 0.274 -1.046; H -2.031 -0.060 -0.892; C -0.725 1.225 -2.144; H -0.681 2.265 -1.784; H -1.482 1.189 -2.928; H 0.250 1.025 -2.601"}}, {"species": "H", "spin_in_ωB97M-V": "doublet"}], "relaxed_again_in_plane_waves": {"method": "From the same search, relaxed in rev-vdW-DF2 with the spin held, and with vibrations by finite differences. Its entropy is harmonic, at 1 bar, with softer modes raised to 50 cm⁻¹.", "species": [{"species": "CH3CH2CH3", "in_rev-vdW-DF2": {"spin": "singlet", "entropy_at_298_K_J_per_mol_K": 269, "wavenumbers_cm⁻¹_(imaginary_as_negative)": "219 269 361 732 860 884 903 1041 1142 1175 1276 1322 1355 1374 1440 1440 1447 1458 1463 2928 2934 2938 2951 2993 3003 3006 3008"}}]}, "run_times": ["search over shapes, conformers and spins, with the learned potential OrbMol-v2, 4 runs (4 to 11 atoms): 16 to 21 s each on 4 vCPUs (AMD EPYC, Intel Xeon).", "rev-vdW-DF2 relaxations and vibrations in plane waves, in the DFT code (11 atoms): 380 s on 8 vCPUs (AMD EPYC).", "single points in four functionals in plane waves, in the DFT code, 6 runs (1 to 11 atoms): 59 to 126 s each on 8 vCPUs (AMD EPYC).", "PBE0-D3(BJ) relaxations and vibrations, in the DFT code, 5 runs (1 to 11 atoms): 3 to 48 s each on 4 vCPUs (AMD EPYC).", "single points in four functionals, with PBE0's charges and bond orders, in the DFT code, 5 runs (1 to 11 atoms): 4 to 55 s each on 4 vCPUs (AMD EPYC).", "survey of the ways to fall apart, with the learned potential OrbMol-v2 (11 atoms): 29 s on 4 vCPUs (AMD EPYC).", "CCSD(T) in a triple-zeta basis, and MP2 in a quadruple-zeta one, in the DFT code, 2 runs (10 to 11 atoms): 11 to 39 s each on 8 vCPUs (AMD EPYC).", "CCSD(T) in a triple-zeta basis, and MP2 in a quadruple-zeta one, in the DFT code, 3 runs (1 to 7 atoms): 2 to 9 s each on 4 vCPUs (AMD EPYC).", "search for a saddle point, with the learned potential OrbMol-v2 (11 atoms): 114 s on 4 vCPUs (AMD EPYC)."]}